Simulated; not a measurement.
{"material": "amorphous Tb₀.₇Hf₀.₃O₁N₀.₄₃ on 4H-SiC", "family": "amorphous insulators on GaN and silicon carbide", "design": {"channel": "4H-SiC", "host": "Tb", "guest": "Hf", "share": 0.3, "nitrogen": 0.3}, "what": "one cell of amorphous Tb₀.₇Hf₀.₃O₁N₀.₄₃", "formula": "Hf12Tb28N18O39", "method": "Quenched from the melt with the learned potential PET-MAD, which also gave the vibrations, and relaxed with its cell in r²SCAN (our DFT code). The gap with vibrations is from one snapshot, so its difference from the gap at rest is noisy. A gap is at Γ. It passes over one filled level for every 20 anions, and up to as many empty ones that are spread over fewer than ten atoms. The optical permittivity is from r²SCAN in VASP.", "check_against_measurements": {"summary": "Barriers for holes were compared with 18 photoemission values from three groups, mostly of simple oxides on GaN. A change of insulator within one group's values was 0.63 eV off, against 1.03 eV for predicting no change, but among the metal oxides alone it was hardly better than predicting no change. Barriers for electrons failed the same check (1.6 eV off, no better than no change), and oxynitrides, the interface's own dipole and the other properties are unchecked.", "properties": {"barrier for holes": {"bar": "missed, with an error in a change of 0.63 eV, where 0.5 was allowed and predicting no change gives 1.03", "least_change_taken_as_resolved": "0.65 eV"}}, "failed": {"barrier for electrons": "an error in a change of 1.63 eV, against a bar of 0.50 and 1.60 for predicting no change"}}, "known_limit": "Against 12 measured cases on GaN and SiC, ten of this method's conduction edges were within about 0.8 eV, as often high as low. MgO's was about 3 eV too low, and that of an oxide of Al and Ti 1.5 eV too high. So a change in the barrier for electrons between insulators was no better than predicting none. Where our DFT code holds a lanthanide's 4f shell in the core, it uses pslibrary's PAW files with an added f projector. That projector was set by agreement with VASP, so a repeat in VASP isn't wholly independent.", "caveats": ["The learned potential treated Tb as Y. DFT has Tb with its 4f shell in the core, so the edges leave out any 4f levels.", "By our own rule, a cell is partly crystallised if its cations' strongest Bragg peak is over half a perfect crystal's. Glassy ones have 0.15 to 0.4 of it, and some lie between.", "The hybrid's gaps of these glasses can miss those of real films by about 2 eV either way. Silica's is 9.9 eV against a measured 8.9 (Afanas'ev and Stesmans, 2000), and MgO's barriers on GaN are 2.3 eV for holes and 0.1 for electrons, against a measured 1.2 and 2.8 (Supardan and colleagues, 2019)."], "quench_ps": 13.8, "partly_crystallised": false, "density_g_cm3": 8.265, "optical_permittivity_zz": 4.751, "gap_ev": {"r2scan": 2.58, "hse06": 3.334, "dielectric_dependent_pbe0": 3.764, "dielectric_dependent_pbe0_with_vibrations": 3.684}, "cations": {"Hf": {"anions_around": 5.25, "median_bond_angstrom": 2.094}, "Tb": {"anions_around": 5.75, "median_bond_angstrom": 2.324}}, "largest_force_left_ev_angstrom": 0.05, "structure_from_learned_potential": {"lattice_angstrom": [[11.396, 0.0, 0.0], [0.0, 11.396, 0.0], [0.0, 0.0, 11.396]], "sites_fractional": [["N", 0.2308, 0.6626, 0.1424], ["Hf", 0.2722, 0.4922, 0.2079], ["O", 0.3235, 0.3127, 0.2283], ["Tb", 0.2041, 0.6192, 0.9498], ["Tb", 0.4472, 0.4067, 0.4887], ["O", 0.2357, 0.0616, 0.4193], ["O", 0.7767, 0.1371, 0.6983], ["Tb", 0.5565, 0.7875, 0.5521], ["O", 0.839, 0.7826, 0.0392], ["N", 0.9871, 0.2649, 0.9493], ["O", 0.3039, 0.9132, 0.2039], ["O", 0.8635, 0.8008, 0.7985], ["N", 0.5829, 0.5893, 0.5089], ["O", 0.7136, 0.6743, 0.3003], ["Hf", 0.456, 0.478, 0.768], ["Tb", 0.986, 0.4953, 0.3962], ["O", 0.6801, 0.5972, 0.0308], ["O", 0.2004, 0.437, 0.0403], ["Tb", 0.1691, 0.392, 0.622], ["Tb", 0.2729, 0.2855, 0.944], ["N", 0.9904, 0.0771, 0.5867], ["O", 0.5296, 0.8379, 0.0605], ["Tb", 0.7044, 0.4962, 0.6328], ["Tb", 0.4709, 0.209, 0.2177], ["Tb", 0.7025, 0.9284, 0.0826], ["O", 0.5721, 0.356, 0.321], ["N", 0.4101, 0.1444, 0.0437], ["Tb", 0.5061, 0.7394, 0.899], ["O", 0.1848, 0.1078, 0.9412], ["O", 0.2126, 0.008, 0.6896], ["O", 0.4619, 0.1268, 0.7598], ["O", 0.0543, 0.1881, 0.1943], ["Tb", 0.0115, 0.383, 0.1213], ["Hf", 0.0324, 0.1117, 0.0382], ["O", 0.9603, 0.8112, 0.5634], ["Tb", 0.1179, 0.8039, 0.2302], ["Tb", 0.5671, 0.4524, 0.0342], ["O", 0.929, 0.521, 0.993], ["N", 0.8724, 0.538, 0.7412], ["Tb", 0.4051, 0.7501, 0.1716], ["Tb", 0.1792, 0.2505, 0.3552], ["O", 0.6089, 0.5742, 0.8], ["N", 0.6471, 0.039, 0.9102], ["O", 0.0904, 0.9251, 0.0649], ["N", 0.7064, 0.9171, 0.5404], ["Tb", 0.8006, 0.1595, 0.9089], ["Tb", 0.8272, 0.6106, 0.1612], ["O", 0.8098, 0.4032, 0.5002], ["N", 0.867, 0.0508, 0.0705], ["N", 0.8524, 0.4254, 0.2415], ["Tb", 0.9013, 0.0716, 0.2705], ["Hf", 0.9644, 0.864, 0.9444], ["Tb", 0.863, 0.9488, 0.6688], ["O", 0.3396, 0.5079, 0.632], ["N", 0.4506, 0.3578, 0.898], ["Tb", 0.2997, 0.9796, 0.0238], ["O", 0.983, 0.3033, 0.7042], ["Hf", 0.6635, 0.0309, 0.4066], ["Tb", 0.1096, 0.9378, 0.512], ["O", 0.6591, 0.2788, 0.0053], ["Hf", 0.5512, 0.6153, 0.339], ["O", 0.3826, 0.5972, 0.886], ["Tb", 0.5998, 0.0092, 0.7217], ["Hf", 0.3306, 0.8738, 0.7177], ["O", 0.4719, 0.5564, 0.1694], ["Tb", 0.084, 0.1372, 0.7636], ["Hf", 0.5272, 0.1841, 0.9213], ["Tb", 0.0251, 0.6776, 0.6955], ["Hf", 0.8958, 0.2216, 0.5664], ["Hf", 0.3648, 0.9355, 0.3836], ["Tb", 0.7902, 0.6407, 0.8811], ["N", 0.5127, 0.8293, 0.7363], ["N", 0.4123, 0.9457, 0.5579], ["N", 0.2962, 0.2931, 0.5051], ["O", 0.0996, 0.5672, 0.5402], ["Hf", 0.7449, 0.3414, 0.3515], ["O", 0.0311, 0.3111, 0.4747], ["N", 0.4695, 0.7734, 0.3616], ["Tb", 0.845, 0.8055, 0.3919], ["N", 0.7825, 0.1725, 0.4043], ["N", 0.1217, 0.4391, 0.2791], ["O", 0.0718, 0.7433, 0.8815], ["O", 0.5538, 0.3805, 0.6508], ["Hf", 0.9736, 0.4266, 0.8389], ["O", 0.3626, 0.537, 0.3689], ["O", 0.9584, 0.0162, 0.8504], ["O", 0.9973, 0.9252, 0.342], ["O", 0.3269, 0.8403, 0.8963], ["Tb", 0.2683, 0.6499, 0.4969], ["O", 0.9635, 0.6796, 0.2913], ["O", 0.2184, 0.7599, 0.6519], ["Tb", 0.3357, 0.1366, 0.6096], ["O", 0.1199, 0.507, 0.7961], ["O", 0.218, 0.8115, 0.4007], ["N", 0.7453, 0.9477, 0.2813], ["O", 0.4966, 0.0613, 0.3374], ["O", 0.2317, 0.2612, 0.752]]}, "structure_after_r2scan": {"lattice_angstrom": [[11.572, -0.187, -0.304], [-0.187, 11.305, 0.015], [-0.304, 0.015, 11.48]], "sites_fractional": [["N", 0.2323, 0.6726, 0.1419], ["Hf", 0.271, 0.5018, 0.2125], ["O", 0.3249, 0.3225, 0.2518], ["Tb", 0.2113, 0.628, 0.9465], ["Tb", 0.4294, 0.4192, 0.4896], ["O", 0.2412, 0.0664, 0.4257], ["O", 0.7831, 0.1387, 0.692], ["Tb", 0.5549, 0.7783, 0.5654], ["O", 0.8396, 0.7774, 0.031], ["N", 0.9924, 0.2639, 0.9459], ["O", 0.3104, 0.9313, 0.2093], ["O", 0.8643, 0.7913, 0.7919], ["N", 0.5892, 0.5836, 0.5022], ["O", 0.719, 0.666, 0.2924], ["Hf", 0.4589, 0.4735, 0.7714], ["Tb", 0.9818, 0.4917, 0.3929], ["O", 0.6737, 0.5881, 0.0248], ["O", 0.2052, 0.4406, 0.046], ["Tb", 0.1624, 0.3947, 0.6277], ["Tb", 0.2795, 0.2911, 0.9497], ["N", 0.9907, 0.0763, 0.5842], ["O", 0.5328, 0.8372, 0.064], ["Tb", 0.6981, 0.4782, 0.6256], ["Tb", 0.45, 0.1949, 0.2278], ["Tb", 0.7095, 0.9231, 0.0768], ["O", 0.5864, 0.3371, 0.2533], ["N", 0.4136, 0.1456, 0.0436], ["Tb", 0.5078, 0.7299, 0.906], ["O", 0.1844, 0.1116, 0.9462], ["O", 0.215, 0.0103, 0.6977], ["O", 0.4651, 0.1285, 0.7644], ["O", 0.0565, 0.1911, 0.1932], ["Tb", 0.0143, 0.3847, 0.1183], ["Hf", 0.034, 0.1112, 0.0393], ["O", 0.957, 0.8112, 0.561], ["Tb", 0.1185, 0.808, 0.2296], ["Tb", 0.5741, 0.4339, 0.0657], ["O", 0.9258, 0.5173, 0.9889], ["N", 0.8664, 0.5289, 0.7386], ["Tb", 0.4064, 0.7668, 0.1769], ["Tb", 0.1745, 0.2541, 0.3613], ["O", 0.6061, 0.5765, 0.7832], ["N", 0.6483, 0.0381, 0.9088], ["O", 0.0904, 0.9246, 0.0633], ["N", 0.7013, 0.9139, 0.5433], ["Tb", 0.8015, 0.1624, 0.9064], ["Tb", 0.8285, 0.6072, 0.1535], ["O", 0.801, 0.4005, 0.4876], ["N", 0.8704, 0.0525, 0.0694], ["N", 0.8552, 0.4167, 0.2335], ["Tb", 0.9034, 0.0744, 0.2697], ["Hf", 0.9644, 0.8577, 0.9387], ["Tb", 0.8623, 0.946, 0.666], ["O", 0.341, 0.5176, 0.6295], ["N", 0.4598, 0.3598, 0.909], ["Tb", 0.2943, 0.9776, 0.0216], ["O", 0.9889, 0.304, 0.7009], ["Hf", 0.6674, 0.0196, 0.4022], ["Tb", 0.1116, 0.9377, 0.5163], ["O", 0.6745, 0.2803, 0.9858], ["Hf", 0.5562, 0.6289, 0.3363], ["O", 0.3785, 0.5905, 0.8751], ["Tb", 0.597, 0.0101, 0.7209], ["Hf", 0.3296, 0.8732, 0.7239], ["O", 0.4718, 0.5662, 0.1788], ["Tb", 0.0855, 0.1378, 0.7673], ["Hf", 0.5314, 0.1827, 0.9244], ["Tb", 0.0178, 0.6765, 0.6968], ["Hf", 0.8954, 0.2184, 0.5628], ["Hf", 0.3671, 0.9386, 0.3979], ["Tb", 0.783, 0.6301, 0.8739], ["N", 0.5083, 0.8281, 0.7461], ["N", 0.4079, 0.9448, 0.5718], ["N", 0.2834, 0.3015, 0.517], ["O", 0.0892, 0.5677, 0.5444], ["Hf", 0.7444, 0.3337, 0.3346], ["O", 0.026, 0.3119, 0.4715], ["N", 0.4823, 0.7884, 0.3673], ["Tb", 0.8508, 0.8004, 0.3856], ["N", 0.7825, 0.1678, 0.3985], ["N", 0.1228, 0.4494, 0.2825], ["O", 0.0732, 0.7462, 0.8782], ["O", 0.5384, 0.3716, 0.6487], ["Hf", 0.9727, 0.4244, 0.8374], ["O", 0.3597, 0.5575, 0.3722], ["O", 0.9603, 0.0121, 0.8509], ["O", 0.0008, 0.9272, 0.3412], ["O", 0.325, 0.8299, 0.9017], ["Tb", 0.253, 0.6504, 0.5006], ["O", 0.9652, 0.6814, 0.2863], ["O", 0.21, 0.7655, 0.6501], ["Tb", 0.3341, 0.1431, 0.6173], ["O", 0.1146, 0.5117, 0.799], ["O", 0.2207, 0.8155, 0.4009], ["N", 0.7486, 0.9427, 0.2775], ["O", 0.5008, 0.0652, 0.3611], ["O", 0.2359, 0.267, 0.7595]]}, "run_times": ["r²SCAN and HSE06 on the channel's crystal in our DFT code (8 atoms): 8 s on 16 vCPUs (Intel Xeon).", "melt, quench and vibrations of the glass with PET-MAD, 6 runs (97 atoms): 1,606 to 2,038 s each on 4 vCPUs (AMD EPYC).", "r²SCAN relaxation of the glass in our DFT code, 6 runs (97 atoms): 397 to 690 s each on 16 vCPUs (AMD EPYC, Intel Xeon).", "levels of the glass in our DFT code, once with HSE06 and twice with dielectric-dependent PBE0, 6 runs (97 atoms): 275 to 906 s each on 16 vCPUs (AMD EPYC, Intel Xeon).", "melt and quench of the insulator on the channel with PET-MAD, 10 runs (276 atoms): 806 to 1,476 s each on 16 vCPUs (AMD EPYC, Intel Xeon).", "r²SCAN relaxation of the stack in our DFT code, 10 runs (372 atoms): 258 to 613 s each on 16 vCPUs (AMD EPYC, Intel Xeon)."]}